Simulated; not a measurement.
{"formula": "Cs2PbSnI6", "space_group": "P4/mmm", "property": "electric field gradients and quadrupole couplings", "method": {"name": "r²SCAN+rVV10", "program": "dft", "known_error": "In our tests on 74 crystals, 83 quadrupole couplings of various elements lay typically 10% from the measured ones, and within 25% four times in five, though small ones can be far off."}, "notes": ["The gradients are for atoms at rest. Vzz is the tensor's principal value of largest size. A coupling is the size of eQVzz/h, for the isotope's tabulated quadrupole moment Q (Stone, IAEA, INDC(NDS)-0833, 2021). A site's number counts its element's sites in the structure's order.", "Spin–orbit coupling is left out, which can move the gradients at and beside Pb, Sn and I. In our tests it moved some heavy elements' by next to nothing, and Bi's in Bi₂Se₃ by over half.", "We haven't compared a gradient at Pb with measurement, so the known error doesn't cover it.", "The remaining notes are on the crystal's structure and ground state.", "The ground state's two gaps alone don't show whether spin–orbit coupling has inverted the bands.", "Without spin–orbit coupling, the gap in r²SCAN+rVV10 of a compound of Pb, Bi or Po can be far wider than the real one, as it is in PbTe and Bi₂Te₃.", "With spin–orbit coupling a gap in r²SCAN+rVV10 is usually too narrow, unless the bands are inverted, so it needn't be nearer the real one than the gap without."], "structure": {"cell": {"a": 6.217, "c": 12.422}, "sites": [["Cs", "2g", 0, 0, 0.2522], ["Pb", "1c", 0.5, 0.5, 0], ["Sn", "1d", 0.5, 0.5, 0.5], ["I", "2e", 0, 0.5, 0.5], ["I", "2f", 0, 0.5, 0], ["I", "2h", 0.5, 0.5, 0.2529]], "relaxed_in": "r²SCAN+rVV10", "starting_structure": "a calculated one from the Alexandria database"}, "values": {"sites": {"Cs": {"Vzz_1e21_V_per_m2": -0.013, "asymmetry": 0.0, "isotope": "133Cs", "quadrupole_coupling_size_MHz": 0.0011, "highest_NQR_line_MHz": 0.0002}, "Pb": {"Vzz_1e21_V_per_m2": 0.063, "asymmetry": 0.0}, "Sn": {"Vzz_1e21_V_per_m2": -0.54, "asymmetry": 0.0}, "I1": {"Vzz_1e21_V_per_m2": 38.6, "asymmetry": 0.03, "Vzz_axis": "at right angles to c (towards a neighbouring Sn)", "isotope": "127I", "quadrupole_coupling_size_MHz": 642, "highest_NQR_line_MHz": 192}, "I2": {"Vzz_1e21_V_per_m2": 32.0, "asymmetry": 0.03, "Vzz_axis": "at right angles to c (towards a neighbouring Pb)", "isotope": "127I", "quadrupole_coupling_size_MHz": 532, "highest_NQR_line_MHz": 159}, "I3": {"Vzz_1e21_V_per_m2": 35.7, "asymmetry": 0.0, "Vzz_axis": "along c (along its bonds to Pb and Sn)", "isotope": "127I", "quadrupole_coupling_size_MHz": 593, "highest_NQR_line_MHz": 178}}}, "ground_state": {"method": "r²SCAN+rVV10", "program": "dft", "energy_above_hull_meV_per_atom": 46, "magnetic_order": "none"}, "notes_on_the_results": {"notes": ["By Löwdin's projections, I1's p orbital along the axis of Vzz holds 1.56 electrons, and the two across it 1.88 each on average; I2's p orbital along the axis of Vzz holds 1.59 electrons, and the two across it 1.88 each on average; I3's p orbital along the axis of Vzz holds 1.57 electrons, and the two across it 1.88 each on average. These counts move charge from anions to cations, so they compare only between sites with like neighbours, and to about 0.03 electron. In our tests such counts followed large changes of a gradient, but not always those of about 10%."]}, "run_times": {"this_property": ["r²SCAN+rVV10 single point with electric field gradients (10 atoms, 72 k-points): 34 s on 4 vCPUs (Intel Xeon).", "r²SCAN+rVV10 single point (10 atoms, 72 k-points): 54 s on 4 vCPUs (Intel Xeon).", "Together these used 5.9 vCPU-minutes."]}}